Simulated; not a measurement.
{"formula": "ZrOTe", "space_group": "P4/nmm", "property": "point defect", "of": {"defect": "Te on O's site"}, "method": {"name": "r²SCAN+rVV10 supercell at one k-point, searched from several starting structures in PBEsol, corrected for its size, and set against HSE06's band edges", "program": "VASP 6.6.1, with our DFT code for the band edges and the permittivity, and pydefect 0.10.1 for the correction"}, "notes": ["Charges from +2 to −2 were calculated, in a supercell of 48 atoms whose images lie 10.3 Å apart. There, at one mean-value k-point, away from Γ, VASP relaxed 17 defect structures with PBEsol, and then, with r²SCAN+rVV10, the best at each charge that the defect held. A relaxation stops, often at its first step in the second functional, once it is predicted to gain under 4 meV more in the first or 8 meV in the second, and that gain is counted. One that runs out of steps may have up to 50 meV left. The size correction (after Kumagai and Oba) uses a static permittivity of 11 to 24 by axis.", "An electron that might trap itself beside it wasn't sought. Only the nearest neighbours are listed, so longer bonds may be left out.", "The remaining notes are on the crystal's structure and ground state.", "With spin–orbit coupling a gap in r²SCAN+rVV10 is usually too narrow, so it needn't be nearer the real one than the gap without."], "caution": "Some of these results are doubtful; see the notes after them.", "structure": {"origin_choice": 2, "cell": {"a": 3.646, "c": 8.987}, "sites": [["Zr", "2c", 0.25, 0.25, 0.1334], ["O", "2a", 0.75, 0.25, 0], ["Te", "2c", 0.25, 0.25, 0.6818]], "relaxed_in": "r²SCAN+rVV10", "starting_structure": "a calculated one from the Alexandria database"}, "values": {"host_band_gap_eV": 1.29, "stable_charges": [0], "further_charges_may_be_stable": true, "transition_levels": [], "formation_energy_with_fermi_level_at_valence_band_top_eV": {"0": 5.54}, "formation_energy_with_fermi_level_in_mid_gap_eV": 5.54, "growth_for_these_energies": {"favours_the_defect": "most", "chemical_potentials_from_elements_at_0_K_eV": {"Te": -0.15, "O": -4.27}, "in_equilibrium_with": ["the phases into which the crystal would decompose, in its place", "solid ZrO₂ from the Materials Project", "solid ZrTe₂ from the Materials Project"]}}, "ground_state": {"method": "r²SCAN+rVV10", "program": "our DFT code", "energy_above_hull_meV_per_atom": 21, "magnetic_order": "none"}, "notes_on_the_results": {"notes": ["Aligned by the mean electrostatic potential, HSE06's valence-band top lies 0.21 eV below r²SCAN+rVV10's, and its conduction-band bottom 0.25 eV above r²SCAN+rVV10's, whose gap is 0.84 eV with the supercell's settings. These values leave out spin–orbit coupling, which narrows the ground state's gap by 0.23 eV. Unless it is said below, a deep level stays put while those edges move, so its depth changes by that edge's shift.", "The defect is neutral at every Fermi level, with no level in the gap.", "At a charge of 0, it has 4 Zr at 2.69 Å and 5 O at 2.68 to 3.24 Å, where O had 4 Zr at 2.18 Å and 4 O at 2.58 Å, and lies 0.3 Å off the site, and one Zr atom has moved 0.9 Å away from the defect's site.", "These energies put the crystal 21 meV per atom above its competing phases of other formulas, which is within the functional's error, so it is taken as level with them, which narrows the chemical potentials' range or fixes them.", "These further numbers aren't settled. States at a charge of +2 and +1 aren't counted, since a carrier is too loosely held for this method to be trusted on its energy. If they are counted, then by r²SCAN+rVV10's own states, at +2, +1 and 0, (+2/+1) lies 0.00 eV above the valence-band top, and (+1/0) lies 0.09 eV above the valence-band top. A carrier in a wide orbital is counted from its band edge there, and moves with it from r²SCAN to HSE06. The energy of so spread a hole depends on the cell. At its one k-point, the perfect crystal's highest filled level lies 0.08 eV below the valence-band top.", "O₂ is taken as no richer than at 1000 K and 1 bar, and all else is at 0 K. The supercell's shape and volume were held, and the strain around this Te reaches its images, so the formation energies may be too high or too low.", "The remaining notes are on the crystal's structure and ground state.", "At its size, the gap in r²SCAN+rVV10 is typically 20 to 40% too narrow, by our tests, and can be under half the real one."], "on_the_method": {"known_error": "This sort of defect wasn't checked systematically, but donors' levels deeper than 0.1 eV were 0.4 eV from measured ones on average, and anion vacancies' 0.6 eV; formation energies were 0.5 eV off for Schottky and Frenkel pairs, nearly all in halides, and a like calculation of neutral oxygen vacancies was 0.8 eV off."}}, "run_times": {"this_property": ["Our DFT code, r²SCAN single point, 2 runs (6 atoms): 6 s (100 k-points) and 6 s (294 k-points) on 4 vCPUs (AMD EPYC).", "Our DFT code, r²SCAN single point with band energies, 2 runs (6 atoms, 196 k-points): 7 s (bands at 17 k-points) and 11 s (bands at 123 k-points) on 4 vCPUs (AMD EPYC).", "Our DFT code, HSE06 single point with band energies (6 atoms, 128 k-points, bands at 2 k-points): 37 s on 16 vCPUs (Intel Xeon).", "Our DFT code, r²SCAN single point with band energies (6 atoms, 144 k-points, bands at 4 k-points): 7 s on 4 vCPUs (Intel Xeon).", "Our DFT code, r²SCAN DFPT Γ-point phonons, permittivity and Born charges with their ground state (6 atoms, 196 k-points, 1,176-point k-mesh for the density and further k-points of its own for the field's response): 56 s on 16 vCPUs (Intel Xeon).", "pydefect, finite-size charge corrections, 15 runs: 2 to 3 s each on 4 vCPUs, summing to 33 s.", "Its runs, timed or not, include those on the perfect crystal, and any on an element, but not those behind its hull of competing phases."]}}